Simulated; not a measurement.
{"formula": "MgCoZn2", "space_group": "I4/mmm", "property": "relaxed structure and formation energy", "method": {"name": "r²SCAN", "program": "dft", "known_error": "On magnetic metals in our tests, it missed measured formation enthalpies by 0.08 eV per atom and volumes by 2% on average. Its competing phases and elements may have used any of our builds. Put on one zero, their energies agreed within 0.13 meV per atom in nine of ten, but about one magnetic run in fifty ended in another state."}, "notes": ["A learned potential took the relaxation's first steps, and DFT finished it. No distortion of lower symmetry was looked for, except any that an order of spins or orbitals brings, so the crystal may be unstable against one.", "The hull is built from a list of measured and predicted phases of these elements, in the same method. Most of those were relaxed by a learned potential and then loosely by DFT, which in a few left the potential's cell as it was.", "In our tests the cohesive energies of 22 transition metals missed by 0.4 eV per atom on average, and a compound carries its elements' errors in proportion.", "The states at the Fermi level are averaged over about 0.1 eV.", "The formation energy is relative to hcp Mg, ferromagnetic fcc Co (lower in r²SCAN than its usual form) and hcp Zn.", "r²SCAN puts the magnetic metals Cr, Fe and Co too low in energy beside many of their compounds, so one that has been made can seem unstable, most of all where that element is among its competing phases. In our tests, the formation energies of CoSb, Co₂P, Zr₂Co, HfCo₂, FeGe, FeSi and Cr₃Si lay about 0.1 to 0.2 eV per atom above measured ones, but those of Pt's alloys with Cr or Fe (CrPt₃, FePt, FePt₃ and Fe₃Pt) lay about as far below.", "r²SCAN can give a metal moments that are too large, or that the real one lacks, and can choose the wrong order."], "structure": {"cell": {"a": 3.721, "c": 7.95}, "sites": [["Mg", "2a", 0, 0, 0], ["Co", "2b", 0, 0, 0.5], ["Zn", "4d", 0, 0.5, 0.25]], "relaxed_in": "r²SCAN", "before_relaxation": {"source": "a calculated one from the Alexandria database", "space_group": "I4/mmm", "cell": {"a": 3.734, "c": 8.073}, "sites": [["Mg", "2a", 0, 0, 0], ["Co", "2b", 0, 0, 0.5], ["Zn", "4d", 0, 0.5, 0.25]]}}, "values": {"formation_energy_eV_per_atom": -0.017, "energy_above_hull_meV_per_atom": 107, "cohesive_energy_eV_per_atom": 2.36, "band_gap_eV": 0.0, "states_at_fermi_level_per_eV_per_atom": 0.25, "unenhanced_sommerfeld_coefficient_mJ_per_K2_per_mol_of_atoms": 0.58, "density_g_per_cm3": 6.46, "volume_Å3_per_atom": 13.76, "magnetic_order": "ferromagnetic", "kind_of_order_is_decided_in_this_method": true, "net_moment_μB_per_formula_unit": 1.1, "dimensions_of_bonding": 3, "is_polar": false, "nearest_neighbours_Å": {"Mg–Co": 2.63, "Zn–Zn": 2.63}, "neighbours": {"Mg": "4 Co at 2.63 Å and 8 Zn at 2.72 Å [cuboctahedron]", "Co": "4 Mg at 2.63 Å and 8 Zn at 2.72 Å [cuboctahedron]", "Zn": "4 Zn at 2.63 Å, 4 Mg at 2.72 Å and 4 Co at 2.72 Å [cuboctahedron]"}, "shortest_distances_of_other_pairs_Å": {"Mg–Mg": 3.72, "Co–Co": 3.72}, "lowest_mixture_of_other_formulas": [{"formula": "MgZn2", "space_group": "P6_3/mmc", "share_of_atoms": 0.75, "formation_energy_eV_per_atom": -0.165, "structure_is_from": "the Materials Project"}, {"formula": "Co", "share_of_atoms": 0.25}], "energy_above_that_mixture_meV_per_atom": 107}, "notes_on_the_results": {"notes": ["Another structure of this formula, one built by analogy with a form of MgIrZn₂, in space group Fm-3m, lies 71 meV per atom above the crystal."]}, "run_times": {"relaxation_and_ground_state": ["The learned potential PET-OMat, first guess at the structure, which DFT may not use (4 atoms): 6 s on 4 vCPUs (Intel Xeon).", "r²SCAN single point, 8 runs: from 6 s (4 atoms, 600 k-points, light settings) to 21 s (8 atoms, 300 k-points, spin-polarised, light settings) on 4 vCPUs (Intel Xeon), summing to 88 s.", "r²SCAN single point, 5 runs (spin-polarised): from 11 s (8 atoms, 2,400 k-points) to 67 s (16 atoms, 1,200 k-points) on 16 vCPUs (Intel Xeon), summing to 2.1 min.", "r²SCAN relaxation (4 atoms, 800 k-points, spin-polarised, 7 steps): 23 s on 4 vCPUs (Intel Xeon).", "r²SCAN relaxation, 5 runs (spin-polarised): from 21 s (4 atoms, 3,888 k-points, 5 steps) to 2.2 min (16 atoms, 1,200 k-points, 5 steps) on 16 vCPUs (Intel Xeon), summing to 3.9 min.", "r²SCAN single point with band energies (4 atoms, 4,800 k-points, bands at 336 k-points, spin-polarised): 27 s on 16 vCPUs (Intel Xeon).", "r²SCAN single point with band energies (4 atoms, 4,800 k-points, bands at 20 k-points, spin-polarised): 44 s on 4 vCPUs (Intel Xeon).", "Together these used 1.9 vCPU-hours."]}}